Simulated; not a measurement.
{"material": "amorphous Ga₂Sr₂O₅ on Si", "family": "amorphous insulators on silicon, germanium and other cubic channels", "design": {"channel": "Si", "host": "Ga", "guest": "Sr", "share": 0.5, "nitrogen": 0}, "what": "one periodic stack of amorphous Ga₂Sr₂O₅ and Si(001), with two interfaces", "formula": "Ga28Sr28O86Si88", "method": "A stack is periodic, with two abrupt interfaces on Si(001), and has no native oxide, interlayer, hydrogen or fixed charge. The insulator has just enough extra anions to take the electrons of the faces' cut bonds. The insulator was melted and quenched between the faces by the learned potential PET-MAD, with every mass set to 25 u, under restraints that keep the channel whole, its back bonds free of anions, the anions apart and the film unpolarised. Then r²SCAN relaxed it for up to about eight steps at one k-point, with the channel's inner planes held, and lined up the two sides by the potentials at their atoms. The insulator's edges are medians over 6 cells of the glass alone, which PET-MAD quenched and r²SCAN relaxed. They are from PBE0 with 1/ε∞ of exact exchange, in one snapshot of PET-MAD's zero-point and 300 K vibrations. The channel's edges are HSE06's at r²SCAN's lattice, with the valence edge raised as spin–orbit coupling raises r²SCAN's. The code is our DFT code, but for the channel's lattice and spin–orbit shift and the glass's ε∞, which are VASP's.", "check_against_measurements": {"summary": "This method failed its check, against internal photoemission from one group on 12 channels and photoemission from seven groups on silicon. Between channels, a change in the insulator's conduction edge over the channel's valence edge was 0.68 eV off (root mean square), where 0.5 was allowed and predicting no change gives 0.70. A change of insulator was 0.69 eV off for electrons, against 0.64, and 0.87 for holes, against 0.92. Without silica, both were about twice as far off as predicting no change. Against internal photoemission, the conduction edges of insulators other than silica lay 0.5 eV too low on silicon, on average, and 0.5 eV too high on germanium. Barriers for holes were 0.7 eV too high on average, and Al₂O₃'s and HfO₂'s on silicon 0.9 to 2.3 eV too high. Nine of the alloy channels weren't compared, SiGe among them. The channel's gap, which the barrier for electrons subtracts, is unchecked, as are the density, the permittivity and the bonds.", "properties": {}}, "caveats": ["The potential feels no long-range field, and it sets where the ions near the interface end up, and so the interface's dipole. Melting eight pairs again in r²SCAN moved their mean barriers by up to 0.7 eV, and the standard errors leave that out.", "A stack has a gap if r²SCAN gives it over 0.3 eV at its one k-point. The others are averaged in, and the mean is unsound if they are the majority.", "By our own rule, a cell is partly crystallised if its cations' strongest Bragg peak is over half a perfect crystal's. Glassy ones have 0.15 to 0.4 of it, and some lie between.", "The hybrid's gaps of these glasses can miss those of real films by about 2 eV either way. Silica's is 9.9 eV against a measured 8.9 (Afanas'ev and Stesmans, 2000)."], "this_stack": {"electron_barrier_ev": 0.708, "hole_barrier_ev": 3.436, "r2scan_gap_at_one_k_point_ev": 1.131}, "mean_of_all_stacks": {"electron_barrier_ev": 0.602, "hole_barrier_ev": 3.541, "percent_with_a_gap": 90.0}, "partly_crystallised": false, "strongest_bragg_peak_of_the_cations": 0.166, "mean_atom_of_the_channel_faces": {"bonds_to_insulator_anions": 2.0, "bonds_to_insulator_cations": 0.0, "bonds_along_the_face": 0.0, "share_with_under_four_bonds": 0.0}, "largest_force_left_ev_angstrom": 0.084, "quench_ps": 13.8, "structure_from_learned_potential": {"lattice_angstrom": [[10.88, 0.0, 0.0], [0.0, 10.88, 0.0], [0.0, 0.0, 35.241]], "sites_fractional": [["Si", 0.9753, 0.9899, 0.3884], ["Si", 0.2726, 0.2749, 0.3877], ["Si", 0.0297, 0.5219, 0.3896], ["Si", 0.2409, 0.7304, 0.3884], ["Si", 0.531, 0.0168, 0.3877], ["Si", 0.7362, 0.2405, 0.3876], ["Si", 0.4882, 0.4864, 0.3845], ["Si", 0.7717, 0.7703, 0.3832], ["Si", 0.1289, 0.3788, 0.3487], ["Si", 0.3778, 0.1238, 0.3507], ["Si", 0.1279, 0.8788, 0.3523], ["Si", 0.3765, 0.6275, 0.347], ["Si", 0.6296, 0.3775, 0.3468], ["Si", 0.8768, 0.1308, 0.3478], ["Si", 0.6296, 0.8784, 0.3457], ["Si", 0.8845, 0.6241, 0.3488], ["Si", 0.0028, 0.2543, 0.3096], ["Si", 0.2513, 0.0005, 0.3113], ["Si", 0.0052, 0.7545, 0.3101], ["Si", 0.2517, 0.5014, 0.3085], ["Si", 0.5006, 0.249, 0.3095], ["Si", 0.7534, 0.005, 0.3079], ["Si", 0.5013, 0.7523, 0.3088], ["Si", 0.7553, 0.5031, 0.3093], ["Si", 0.125, 0.125, 0.2701], ["Si", 0.375, 0.375, 0.2701], ["Si", 0.125, 0.625, 0.2701], ["Si", 0.375, 0.875, 0.2701], ["Si", 0.625, 0.125, 0.2701], ["Si", 0.875, 0.375, 0.2701], ["Si", 0.625, 0.625, 0.2701], ["Si", 0.875, 0.875, 0.2701], ["Si", 0.0, 0.0, 0.2315], ["Si", 0.25, 0.25, 0.2315], ["Si", 0.0, 0.5, 0.2315], ["Si", 0.25, 0.75, 0.2315], ["Si", 0.5, 0.0, 0.2315], ["Si", 0.75, 0.25, 0.2315], ["Si", 0.5, 0.5, 0.2315], ["Si", 0.75, 0.75, 0.2315], ["Si", 0.125, 0.375, 0.1929], ["Si", 0.375, 0.125, 0.1929], ["Si", 0.125, 0.875, 0.1929], ["Si", 0.375, 0.625, 0.1929], ["Si", 0.625, 0.375, 0.1929], ["Si", 0.875, 0.125, 0.1929], ["Si", 0.625, 0.875, 0.1929], ["Si", 0.875, 0.625, 0.1929], ["Si", 0.0, 0.25, 0.1544], ["Si", 0.25, 0.0, 0.1544], ["Si", 0.0, 0.75, 0.1544], ["Si", 0.25, 0.5, 0.1544], ["Si", 0.5, 0.25, 0.1544], ["Si", 0.75, 0.0, 0.1544], ["Si", 0.5, 0.75, 0.1544], ["Si", 0.75, 0.5, 0.1544], ["Si", 0.125, 0.125, 0.1158], ["Si", 0.375, 0.375, 0.1158], ["Si", 0.125, 0.625, 0.1158], ["Si", 0.375, 0.875, 0.1158], ["Si", 0.625, 0.125, 0.1158], ["Si", 0.875, 0.375, 0.1158], ["Si", 0.625, 0.625, 0.1158], ["Si", 0.875, 0.875, 0.1158], ["Si", 0.9979, 0.003, 0.0788], ["Si", 0.2501, 0.2473, 0.0773], ["Si", 0.9993, 0.4987, 0.0768], ["Si", 0.2512, 0.7498, 0.0761], ["Si", 0.4968, 0.0017, 0.0758], ["Si", 0.7462, 0.2534, 0.0759], ["Si", 0.4986, 0.5014, 0.075], ["Si", 0.7471, 0.7507, 0.0776], ["Si", 0.1186, 0.365, 0.0393], ["Si", 0.3703, 0.1241, 0.0358], ["Si", 0.1237, 0.8814, 0.0407], ["Si", 0.3714, 0.6269, 0.0348], ["Si", 0.6243, 0.3752, 0.0342], ["Si", 0.8721, 0.1238, 0.0399], ["Si", 0.6189, 0.872, 0.0383], ["Si", 0.8712, 0.6234, 0.0392], ["Si", 0.012, 0.2212, 0.9993], ["Si", 0.2221, 0.0155, 0.9978], ["Si", 0.9741, 0.7786, 0.0064], ["Si", 0.2543, 0.4757, 0.0016], ["Si", 0.4671, 0.2754, 0.9969], ["Si", 0.7605, 0.9858, 0.0024], ["Si", 0.5226, 0.7293, 0.996], ["Si", 0.7364, 0.5228, 0.9963], ["Sr", 0.3519, 0.2804, 0.7427], ["Sr", 0.7186, 0.7815, 0.8262], ["O", 0.2464, 0.7016, 0.911], ["O", 0.8551, 0.4343, 0.7958], ["Ga", 0.2315, 0.8755, 0.9118], ["Sr", 0.5621, 0.0241, 0.5419], ["O", 0.5053, 0.0712, 0.737], ["O", 0.4978, 0.4764, 0.569], ["O", 0.4423, 0.1915, 0.5073], ["Ga", 0.9168, 0.2802, 0.6504], ["O", 0.7143, 0.0364, 0.962], ["Sr", 0.8044, 0.8403, 0.6173], ["O", 0.5401, 0.2245, 0.5861], ["O", 0.3351, 0.8221, 0.6092], ["O", 0.9382, 0.8134, 0.8179], ["O", 0.2344, 0.0638, 0.627], ["Sr", 0.693, 0.5106, 0.7512], ["Ga", 0.4865, 0.322, 0.5442], ["Sr", 0.3844, 0.9193, 0.6684], ["O", 0.1032, 0.8292, 0.4932], ["O", 0.132, 0.1288, 0.5067], ["O", 0.9842, 0.4237, 0.6749], ["O", 0.3116, 0.0066, 0.5427], ["Ga", 0.2756, 0.4036, 0.8439], ["Ga", 0.4615, 0.2948, 0.9045], ["O", 0.2336, 0.2439, 0.4302], ["Ga", 0.0693, 0.0891, 0.64], ["Sr", 0.4945, 0.9949, 0.9355], ["O", 0.3869, 0.3755, 0.3937], ["O", 0.7454, 0.1158, 0.5067], ["O", 0.2736, 0.9558, 0.959], ["O", 0.8735, 0.8145, 0.5482], ["O", 0.773, 0.001, 0.8751], ["Sr", 0.3663, 0.0266, 0.827], ["Sr", 0.7615, 0.5192, 0.4475], ["Sr", 0.3339, 0.2683, 0.6199], ["Sr", 0.4708, 0.6318, 0.8984], ["O", 0.9803, 0.0513, 0.4296], ["O", 0.7202, 0.7291, 0.4239], ["Sr", 0.7515, 0.978, 0.4526], ["Sr", 0.0305, 0.4328, 0.5721], ["Sr", 0.5163, 0.7476, 0.4552], ["Ga", 0.7792, 0.7448, 0.7037], ["Sr", 0.504, 0.2755, 0.4486], ["Sr", 0.0224, 0.2517, 0.4541], ["O", 0.7674, 0.2908, 0.4301], ["O", 0.6812, 0.8663, 0.6841], ["O", 0.0739, 0.89, 0.8953], ["O", 0.3053, 0.2615, 0.8165], ["Ga", 0.8342, 0.5471, 0.9065], ["O", 0.5038, 0.2266, 0.9544], ["O", 0.1538, 0.0403, 0.803], ["Ga", 0.2313, 0.6908, 0.7345], ["Sr", 0.1196, 0.6829, 0.8442], ["O", 0.3523, 0.5509, 0.836], ["O", 0.1137, 0.2762, 0.7607], ["O", 0.7905, 0.4817, 0.9553], ["Sr", 0.2102, 0.6393, 0.4769], ["Sr", 0.9165, 0.09, 0.5537], ["O", 0.6264, 0.6218, 0.9891], ["O", 0.3746, 0.6964, 0.7602], ["O", 0.6454, 0.8705, 0.5021], ["Sr", 0.6481, 0.4048, 0.8353], ["O", 0.1008, 0.6818, 0.7701], ["O", 0.1358, 0.6252, 0.4015], ["O", 0.3648, 0.9165, 0.8836], ["O", 0.5422, 0.5173, 0.426], ["O", 0.0062, 0.216, 0.6075], ["Ga", 0.1447, 0.2072, 0.8065], ["Ga", 0.0509, 0.8443, 0.6853], ["O", 0.866, 0.8781, 0.9925], ["O", 0.564, 0.0873, 0.6579], ["O", 0.739, 0.0384, 0.5932], ["O", 0.9519, 0.2669, 0.9604], ["Ga", 0.5476, 0.5976, 0.5349], ["O", 0.8463, 0.3963, 0.8796], ["O", 0.7467, 0.6796, 0.8915], ["Ga", 0.032, 0.7703, 0.5396], ["O", 0.91, 0.3245, 0.5178], ["O", 0.1214, 0.1229, 0.987], ["O", 0.9313, 0.7219, 0.6754], ["O", 0.404, 0.6478, 0.5127], ["O", 0.614, 0.3641, 0.5066], ["Sr", 0.0318, 0.4718, 0.752], ["O", 0.189, 0.5484, 0.7093], ["Ga", 0.6371, 0.0272, 0.7013], ["O", 0.024, 0.7415, 0.965], ["O", 0.7396, 0.5848, 0.6822], ["Sr", 0.7425, 0.2607, 0.9341], ["Ga", 0.1661, 0.9654, 0.5137], ["Sr", 0.0864, 0.355, 0.9127], ["Ga", 0.1784, 0.4428, 0.6699], ["Ga", 0.2847, 0.1775, 0.5249], ["O", 0.3645, 0.3816, 0.9879], ["O", 0.0176, 0.2285, 0.8428], ["O", 0.7493, 0.0773, 0.7372], ["O", 0.8113, 0.708, 0.7531], ["O", 0.6849, 0.6149, 0.5035], ["O", 0.9871, 0.161, 0.6801], ["O", 0.5969, 0.612, 0.8101], ["O", 0.5331, 0.1534, 0.8816], ["Sr", 0.6685, 0.4987, 0.6141], ["Ga", 0.8987, 0.5628, 0.6585], ["O", 0.8694, 0.8816, 0.3941], ["O", 0.095, 0.9203, 0.563], ["O", 0.2118, 0.8155, 0.6979], ["O", 0.3032, 0.3417, 0.8933], ["O", 0.2684, 0.3084, 0.6814], ["Sr", 0.3056, 0.6203, 0.5805], ["Ga", 0.4424, 0.5768, 0.7903], ["O", 0.9781, 0.8957, 0.7298], ["O", 0.6788, 0.1972, 0.8111], ["O", 0.1993, 0.4723, 0.6197], ["O", 0.6338, 0.7008, 0.5728], ["Ga", 0.9479, 0.3821, 0.8356], ["Ga", 0.2439, 0.9418, 0.5896], ["Ga", 0.7563, 0.2797, 0.5073], ["O", 0.981, 0.4696, 0.4295], ["O", 0.7539, 0.2919, 0.6376], ["Ga", 0.6591, 0.1587, 0.6199], ["O", 0.5198, 0.9607, 0.4293], ["O", 0.5886, 0.9732, 0.8134], ["O", 0.0119, 0.9304, 0.6419], ["O", 0.2993, 0.3172, 0.5525], ["Ga", 0.1179, 0.6391, 0.9371], ["O", 0.4909, 0.7788, 0.9546], ["O", 0.1758, 0.5056, 0.9634], ["Ga", 0.7252, 0.7567, 0.5303], ["Sr", 0.9704, 0.1083, 0.7439], ["Sr", 0.8613, 0.8553, 0.9212], ["O", 0.0042, 0.5768, 0.9039], ["Ga", 0.6541, 0.0837, 0.8505], ["O", 0.3084, 0.7608, 0.4275], ["Ga", 0.9635, 0.7824, 0.7681], ["Sr", 0.9856, 0.0071, 0.8467], ["O", 0.8781, 0.5504, 0.6082], ["O", 0.5664, 0.4214, 0.8989], ["Ga", 0.6278, 0.0864, 0.7742], ["O", 0.1096, 0.6251, 0.5433], ["O", 0.1081, 0.4556, 0.8385], ["O", 0.6294, 0.134, 0.3979], ["O", 0.4915, 0.4323, 0.7663]]}, "structure_after_r2scan": {"lattice_angstrom": [[10.88, 0.0, 0.0], [0.0, 10.88, 0.0], [0.0, 0.0, 35.241]], "sites_fractional": [["Si", 0.9757, 0.9859, 0.3873], ["Si", 0.2757, 0.2728, 0.3855], ["Si", 0.0286, 0.5199, 0.3885], ["Si", 0.2401, 0.7286, 0.3875], ["Si", 0.531, 0.015, 0.3876], ["Si", 0.7379, 0.2349, 0.3887], ["Si", 0.4883, 0.4866, 0.3836], ["Si", 0.7718, 0.7669, 0.3821], ["Si", 0.1279, 0.3764, 0.3484], ["Si", 0.3802, 0.1216, 0.3499], ["Si", 0.1293, 0.8781, 0.352], ["Si", 0.3771, 0.6277, 0.3465], ["Si", 0.6329, 0.3764, 0.3479], ["Si", 0.8768, 0.1283, 0.3478], ["Si", 0.6294, 0.8771, 0.3456], ["Si", 0.8841, 0.6217, 0.3481], ["Si", 0.0015, 0.2529, 0.3093], ["Si", 0.2515, 0.9998, 0.3106], ["Si", 0.0054, 0.7542, 0.3099], ["Si", 0.2517, 0.5007, 0.3084], ["Si", 0.5027, 0.249, 0.3096], ["Si", 0.7524, 0.0043, 0.3078], ["Si", 0.5011, 0.7524, 0.3083], ["Si", 0.7549, 0.5017, 0.309], ["Si", 0.125, 0.125, 0.2701], ["Si", 0.375, 0.375, 0.2701], ["Si", 0.125, 0.625, 0.2701], ["Si", 0.375, 0.875, 0.2701], ["Si", 0.625, 0.125, 0.2701], ["Si", 0.875, 0.375, 0.2701], ["Si", 0.625, 0.625, 0.2701], ["Si", 0.875, 0.875, 0.2701], ["Si", 0.0, 0.0, 0.2315], ["Si", 0.25, 0.25, 0.2315], ["Si", 0.0, 0.5, 0.2315], ["Si", 0.25, 0.75, 0.2315], ["Si", 0.5, 0.0, 0.2315], ["Si", 0.75, 0.25, 0.2315], ["Si", 0.5, 0.5, 0.2315], ["Si", 0.75, 0.75, 0.2315], ["Si", 0.125, 0.375, 0.1929], ["Si", 0.375, 0.125, 0.1929], ["Si", 0.125, 0.875, 0.1929], ["Si", 0.375, 0.625, 0.1929], ["Si", 0.625, 0.375, 0.1929], ["Si", 0.875, 0.125, 0.1929], ["Si", 0.625, 0.875, 0.1929], ["Si", 0.875, 0.625, 0.1929], ["Si", 0.0, 0.25, 0.1544], ["Si", 0.25, 0.0, 0.1544], ["Si", 0.0, 0.75, 0.1544], ["Si", 0.25, 0.5, 0.1544], ["Si", 0.5, 0.25, 0.1544], ["Si", 0.75, 0.0, 0.1544], ["Si", 0.5, 0.75, 0.1544], ["Si", 0.75, 0.5, 0.1544], ["Si", 0.125, 0.125, 0.1158], ["Si", 0.375, 0.375, 0.1158], ["Si", 0.125, 0.625, 0.1158], ["Si", 0.375, 0.875, 0.1158], ["Si", 0.625, 0.125, 0.1158], ["Si", 0.875, 0.375, 0.1158], ["Si", 0.625, 0.625, 0.1158], ["Si", 0.875, 0.875, 0.1158], ["Si", 0.9976, 0.0029, 0.0788], ["Si", 0.2488, 0.248, 0.0771], ["Si", 0.9988, 0.4989, 0.0768], ["Si", 0.2509, 0.7498, 0.0763], ["Si", 0.4965, 0.0016, 0.076], ["Si", 0.7458, 0.2536, 0.0761], ["Si", 0.4981, 0.5013, 0.075], ["Si", 0.7468, 0.751, 0.0775], ["Si", 0.1165, 0.3654, 0.0389], ["Si", 0.3688, 0.1229, 0.0358], ["Si", 0.1237, 0.8807, 0.0407], ["Si", 0.3702, 0.6263, 0.0349], ["Si", 0.6232, 0.3745, 0.034], ["Si", 0.8702, 0.1236, 0.0401], ["Si", 0.6176, 0.8722, 0.0383], ["Si", 0.8706, 0.6233, 0.039], ["Si", 0.0096, 0.2206, 0.9996], ["Si", 0.2194, 0.0164, 0.9979], ["Si", 0.9733, 0.7791, 0.0066], ["Si", 0.2545, 0.4747, 0.0017], ["Si", 0.4649, 0.274, 0.9974], ["Si", 0.7593, 0.9855, 0.0025], ["Si", 0.5201, 0.7297, 0.9965], ["Si", 0.7328, 0.5245, 0.9969], ["Sr", 0.3175, 0.3232, 0.742], ["Sr", 0.7177, 0.7797, 0.8289], ["O", 0.2421, 0.7038, 0.9105], ["O", 0.8468, 0.4325, 0.7968], ["Ga", 0.2263, 0.8776, 0.9119], ["Sr", 0.5644, 0.0171, 0.5402], ["O", 0.5124, 0.024, 0.7312], ["O", 0.4977, 0.4608, 0.5644], ["O", 0.4298, 0.2088, 0.511], ["Ga", 0.9188, 0.274, 0.6488], ["O", 0.7148, 0.0335, 0.9611], ["Sr", 0.8202, 0.8432, 0.6152], ["O", 0.5522, 0.219, 0.5838], ["O", 0.3374, 0.8248, 0.6095], ["O", 0.9367, 0.8136, 0.8162], ["O", 0.238, 0.067, 0.6248], ["Sr", 0.6851, 0.5116, 0.7518], ["Ga", 0.5295, 0.3134, 0.5399], ["Sr", 0.3824, 0.9328, 0.6702], ["O", 0.1046, 0.8208, 0.4917], ["O", 0.1334, 0.1153, 0.5018], ["O", 0.9896, 0.417, 0.6733], ["O", 0.3123, 0.0066, 0.5416], ["Ga", 0.2689, 0.4031, 0.8449], ["Ga", 0.4568, 0.2911, 0.9052], ["O", 0.248, 0.2382, 0.4291], ["Ga", 0.0736, 0.0871, 0.6383], ["Sr", 0.4915, 0.9934, 0.9352], ["O", 0.3849, 0.378, 0.3919], ["O", 0.7406, 0.102, 0.5027], ["O", 0.2701, 0.9585, 0.9585], ["O", 0.8734, 0.8021, 0.546], ["O", 0.7648, 0.9929, 0.8717], ["Sr", 0.3563, 0.0327, 0.8264], ["Sr", 0.7576, 0.5169, 0.4455], ["Sr", 0.3334, 0.2777, 0.6141], ["Sr", 0.4692, 0.6276, 0.9011], ["O", 0.9802, 0.0472, 0.4286], ["O", 0.7199, 0.7287, 0.4234], ["Sr", 0.753, 0.959, 0.4515], ["Sr", 0.0369, 0.4186, 0.567], ["Sr", 0.5118, 0.7431, 0.4535], ["Ga", 0.7956, 0.731, 0.7009], ["Sr", 0.4844, 0.2632, 0.4472], ["Sr", 0.0363, 0.247, 0.4507], ["O", 0.7756, 0.2803, 0.4323], ["O", 0.7069, 0.8544, 0.6799], ["O", 0.0692, 0.8903, 0.8941], ["O", 0.2925, 0.2666, 0.8145], ["Ga", 0.8314, 0.5472, 0.9075], ["O", 0.5009, 0.2233, 0.9545], ["O", 0.1417, 0.0458, 0.7999], ["Ga", 0.2345, 0.6767, 0.735], ["Sr", 0.118, 0.6835, 0.8454], ["O", 0.3491, 0.5495, 0.8382], ["O", 0.0927, 0.2845, 0.7607], ["O", 0.7878, 0.4815, 0.9559], ["Sr", 0.2053, 0.6289, 0.4747], ["Sr", 0.9204, 0.0957, 0.5478], ["O", 0.6246, 0.6238, 0.9875], ["O", 0.3739, 0.6914, 0.762], ["O", 0.6415, 0.8583, 0.502], ["Sr", 0.6409, 0.394, 0.835], ["O", 0.1012, 0.6742, 0.7694], ["O", 0.1343, 0.6237, 0.4], ["O", 0.3555, 0.9243, 0.8828], ["O", 0.5381, 0.5182, 0.4256], ["O", 0.0025, 0.2089, 0.6059], ["Ga", 0.1319, 0.2124, 0.8056], ["Ga", 0.0612, 0.8333, 0.6836], ["O", 0.8654, 0.8785, 0.9928], ["O", 0.5814, 0.0731, 0.6554], ["O", 0.7491, 0.0349, 0.5896], ["O", 0.9478, 0.2646, 0.9604], ["Ga", 0.5416, 0.5938, 0.5332], ["O", 0.84, 0.3974, 0.88], ["O", 0.7457, 0.6815, 0.8929], ["Ga", 0.0337, 0.7642, 0.538], ["O", 0.9158, 0.3027, 0.5107], ["O", 0.1187, 0.1229, 0.9865], ["O", 0.9469, 0.7075, 0.6725], ["O", 0.3984, 0.6443, 0.5119], ["O", 0.6289, 0.3489, 0.4985], ["Sr", 0.0078, 0.4778, 0.749], ["O", 0.2048, 0.52, 0.7143], ["Ga", 0.6516, 0.0071, 0.6984], ["O", 0.023, 0.7444, 0.9647], ["O", 0.7493, 0.5732, 0.6803], ["Sr", 0.737, 0.2625, 0.9359], ["Ga", 0.1714, 0.9566, 0.5116], ["Sr", 0.0818, 0.3542, 0.9138], ["Ga", 0.1769, 0.4349, 0.6694], ["Ga", 0.2706, 0.1805, 0.5267], ["O", 0.3637, 0.3807, 0.9871], ["O", 0.0107, 0.23, 0.8436], ["O", 0.7518, 0.0611, 0.7375], ["O", 0.8252, 0.6912, 0.7503], ["O", 0.6812, 0.6043, 0.5027], ["O", 0.9878, 0.1543, 0.6786], ["O", 0.5983, 0.6086, 0.8116], ["O", 0.5293, 0.1531, 0.8802], ["Sr", 0.6678, 0.4948, 0.6129], ["Ga", 0.9045, 0.5526, 0.6545], ["O", 0.8723, 0.8754, 0.3931], ["O", 0.0976, 0.9133, 0.5614], ["O", 0.2192, 0.796, 0.6969], ["O", 0.2978, 0.3332, 0.893], ["O", 0.2643, 0.295, 0.677], ["Sr", 0.3012, 0.6259, 0.58], ["Ga", 0.442, 0.5773, 0.7934], ["O", 0.9839, 0.8858, 0.7273], ["O", 0.6598, 0.1861, 0.8069], ["O", 0.2026, 0.4803, 0.6209], ["O", 0.6286, 0.6892, 0.5717], ["Ga", 0.9426, 0.3849, 0.8366], ["Ga", 0.2458, 0.9415, 0.5886], ["Ga", 0.7692, 0.2598, 0.4905], ["O", 0.9812, 0.4684, 0.4288], ["O", 0.7561, 0.288, 0.6367], ["Ga", 0.6699, 0.1516, 0.6178], ["O", 0.5154, 0.9606, 0.4296], ["O", 0.5759, 0.9623, 0.8129], ["O", 0.0253, 0.9244, 0.6412], ["O", 0.2295, 0.3072, 0.5552], ["Ga", 0.1159, 0.6393, 0.9377], ["O", 0.485, 0.7796, 0.9551], ["O", 0.1785, 0.5059, 0.9628], ["Ga", 0.7237, 0.7452, 0.5297], ["Sr", 0.9713, 0.0996, 0.7424], ["Sr", 0.8576, 0.8587, 0.922], ["O", 0.0014, 0.5757, 0.9049], ["Ga", 0.644, 0.0777, 0.8482], ["O", 0.3051, 0.7569, 0.4273], ["Ga", 0.9671, 0.7787, 0.7672], ["Sr", 0.979, 0.0079, 0.8463], ["O", 0.878, 0.5365, 0.6049], ["O", 0.5613, 0.4179, 0.8992], ["Ga", 0.6195, 0.0639, 0.7713], ["O", 0.1109, 0.6191, 0.5419], ["O", 0.1027, 0.4571, 0.8403], ["O", 0.6287, 0.1323, 0.399], ["O", 0.4873, 0.4337, 0.7682]]}, "definitions": "The barrier for holes is the channel's valence edge less the insulator's, and that for electrons is the insulator's conduction edge less the channel's. By our own rule, the glass's valence edge passes over one filled level for every 20 anions, which in oxides usually puts it 0.2 to 0.7 eV under the highest, and with nitrogen can put it further. Its conduction edge passes over up to as many empty levels that are spread over fewer than ten atoms.", "run_times": ["r²SCAN and HSE06 on the channel's crystal in our DFT code (8 atoms): 26 s on 16 vCPUs (Intel Xeon).", "melt, quench and vibrations of the glass with PET-MAD, 6 runs (108 atoms): 1,003 to 1,596 s each on 4 vCPUs (AMD EPYC, Intel Xeon).", "r²SCAN relaxation of the glass in our DFT code, 6 runs (108 atoms): 214 to 1,415 s each on 16 vCPUs (Intel Xeon).", "levels of the glass in our DFT code, once with HSE06 and twice with dielectric-dependent PBE0, 6 runs (108 atoms): 373 to 773 s each on 16 vCPUs (AMD EPYC, Intel Xeon).", "melt and quench of the insulator on the channel with PET-MAD, 10 runs (230 atoms): 695 to 1,423 s each on 16 vCPUs (AMD EPYC, Intel Xeon).", "r²SCAN relaxation of the stack in our DFT code, 10 runs (230 atoms): 183 to 708 s each on 16 vCPUs (AMD EPYC, Intel Xeon)."]}